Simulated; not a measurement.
{"property": "core-level binding energies and their shifts (XPS)", "surface": "bare RuAl(110)", "species": "SiBr4 (silicon tetrabromide), adsorbed whole. 2 of its Br are each bonded to 1 Ru of the surface.", "structure_from": "r²SCAN+rVV10 in our DFT code relaxed it, after a search with a learned potential. It's the lowest structure found in which the adsorbate stays whole, but the search also met a lower product of a reaction. In that functional it lies at -1.26 eV from the clean slab and the free adsorbate.", "series": ["Core levels after adsorption of the compounds SiX4 on bare RuAl(110), changing the ligands", "Core levels after adsorption of SiBr4 on bare silicides and aluminides, changing the compound"], "slab": "The slab was cut from the bulk crystal, with 4 atomic layers. The lowest 2 are held at the bulk's places. Here its cell has 32 Ru, 32 Al, Si and 4 Br in all, on 1.00 nm², which makes 1.00 of the added species per nm².", "definition": "A binding energy is the energy that takes one electron out of that atom's core shell, with the other electrons relaxed and the nuclei held, as in the main line of an X-ray photoelectron spectrum (XPS). It counts from the Fermi level. For a shift from a gas, the clean face's work function is added. A shift is this line less the other, so that a positive one is a higher binding energy. Its initial-state part is the change in the depth of the shell's Kohn–Sham level without a hole, and its final-state part is the rest, which is negative where the hole is better screened. Satellites, multiplets and vibrations are left out.", "method": "Plane-wave PAW DFT in VASP 6.6.1, in r²SCAN, RPBE and PBEsol, all on that one structure, with a cutoff of 450 eV, real-space projectors, Gaussian smearing of 0.15 eV, a Γ-centred 3×3 mesh, and the Coulomb kernel cut off across the vacuum. The PAW files are Ru, Al_GW, Si_GW and Br_GW. Each energy is the difference of two self-consistent total energies, with and without the hole (ΔSCF). The hole is spherical and has no spin, and the rest of the core is frozen. The runs have no spin. The electron goes to the Fermi level. Our own classical correction, for a charge and its mirror image with the calculated dipole, takes out the repulsion of the hole's periodic images. Charges are Bader's, from critic2, and count the hole's own. They're only a rough guide to a shift, since a hole makes its atom's basin swell, and the border between two atoms of one element moves easily. So a species' gain of Bader electrons overstates what the hole draws from the slab, most of all where its atom is bonded to the surface. A bond here is a distance within about 0.4 Å of the sum of two covalent radii.", "scale": "The calculation gives only differences, so each functional is made to match one measured line of each element, which no shift depends on: Si 2p3/2 at 107.1 eV in SiH4 gas (our estimate from the 107.3 eV that Ozaki et al., 2016 give for Si 2p, which we take for the doublet's centre); Br 3d5/2 at 77.36 eV in HBr gas (as given by Beach, 1985); Ru 3d5/2 at 280 eV from the Fermi level in ruthenium (as given by the X-Ray Data Booklet); Al 2p3/2 at 72.7 eV from the Fermi level in aluminium (as given by Preobrajenski et al., 2021).", "known_errors": "Our lab check was on faces of metals, clean and with atoms or small molecules. r²SCAN missed 19 measured shifts of the substrate's own top atoms by 0.07 eV on average, or 20% of their mean size (RPBE by 0.06 eV and PBEsol by 0.06 eV), and by 0.1 at most, and had the right sign in 15 of the 15 of 0.2 eV or more. It missed 34 binding energies by 0.20 eV on average, or 0.05% (RPBE by 0.26 eV and PBEsol by 0.27 eV), and by 0.7 at most. In a change of those from one species or surface to another it missed by 0.29 eV, or 23% of the changes' mean size. That met our own marks. It had no case like this one, with such a species on this sort of substrate, so these values' errors may be larger. The scale of Ru and Al is set in a metallic crystal, and carries over to other materials less well. On such scales r²SCAN's binding energies of gases were off from measurements by -0.1 to +0.1 eV for Sn, -1.2 to -0.3 eV for Ti, -1.1 to -0.3 eV for Cr, +0.3 to +0.4 eV for Fe and +0.2 to +0.9 eV for Co (at most 0.3%), and no other element was tested. A distance between such a line and another element's has that error too, and shifts between like compounds should be surer. On the molecules by which we chose the PAW files, r²SCAN's shifts differed on average from those of all-electron PySCF, whose whole core relaxes, by 0.18 eV for Si (7%; 6 molecules; 0.11 eV in the final-state part alone), 0.08 eV for Br (3%; 4 molecules; 0.01 eV in the final-state part alone), 0.34 eV for Ru (5%; 3 molecules; 0.07 eV in the final-state part alone) and 0.15 eV for Al (6%; 6 molecules; 0.09 eV in the final-state part alone). In tests on Al, Cu or Ru, a line moved by 0.02 eV on average and 0.07 at most with the holes twice as far apart, at the same coverage (6 holes, in PBEsol); by 0.01 eV on average and 0.02 at most with a finer k-mesh (6 holes, in PBEsol); by 0.04 eV on average and 0.14 at most with a cutoff of 600 eV and exact projectors (6 holes, in r²SCAN). At the top of a tall species the holes' distance moved one by 0.11 eV. No thicker slab of a metal was tested. No shift of a surface species from a free molecule was checked against measurements, and such a one also has the error of the face's vacuum level. The lines are for this coverage, and include the field of the species in the other cells. In three PBEsol tests outside metals, a quarter of the coverage moved a line by 0.14 to 0.37 eV, or 14 to 27% of the species' change to the vacuum level. A line also depends on its structure: bonds 0.02 Å shorter moved one molecule's Hf 4f by 0.22 eV.", "substrate": {"about": "Its own lines are of a hole in a supercell of 128 atoms of the bulk crystal, at the slab's calculated lattice. The scales' crystals have lattices of their own, so even a pure metal's line can differ a little from the one that sets its scale.", "binding_energy_eV": {"Ru 3d5/2": {"r²SCAN": 278.67, "RPBE": 278.71, "PBEsol": 278.68}, "Al 2p3/2": {"r²SCAN": 71.62, "RPBE": 71.71, "PBEsol": 71.67}}, "clean_face's_work_function_eV": {"r²SCAN": 4.75, "RPBE": 4.58, "PBEsol": 4.8}, "work_function_with_the_species_in_r²SCAN_eV": 4.06}, "lines": [{"line": "Si 2p3/2", "atom": "Si1", "which_is": "Si in SiBr4, bonded to 4 Br", "atoms_like_it_with_itself": 1, "bond_lengths_ang": {"Br": [2.2, 2.2, 2.24, 2.24]}, "height_over_the_clean_face's_outermost_heavy_atom_ang": 3.7, "binding_energy_eV": {"r²SCAN": 102.4, "RPBE": 102.16, "PBEsol": 102.22}, "shifts": [{"from": "free SiBr4's Si bonded to 4 Br", "eV": {"r²SCAN": -2.51, "RPBE": -2.59, "PBEsol": -2.46}, "initial-state_part_in_r²SCAN_eV": 0.61, "final-state_part_in_r²SCAN_eV": -3.12}], "in_r²SCAN": {"bader_charge_without_and_with_the_hole_e": [2.46, 1.06], "species'_gain_of_bader_electrons_with_the_hole": 1.07, "correction_for_the_hole's_images_already_included_eV": 0.0}}, {"line": "Br 3d5/2", "atom": "Br2", "which_is": "Br in SiBr4, bonded to Si, and to Ru of the surface", "atoms_like_it_with_itself": 2, "bond_lengths_ang": {"Si": [2.24], "surface Ru": [2.65]}, "height_over_the_clean_face's_outermost_heavy_atom_ang": 2.7, "binding_energy_eV": {"r²SCAN": 70.48, "RPBE": 70.41, "PBEsol": 70.38}, "shifts": [{"from": "free SiBr4's Br bonded to Si", "eV": {"r²SCAN": -1.32, "RPBE": -1.46, "PBEsol": -1.35}, "initial-state_part_in_r²SCAN_eV": 1.23, "final-state_part_in_r²SCAN_eV": -2.55}], "in_r²SCAN": {"bader_charge_without_and_with_the_hole_e": [-0.61, -0.09], "species'_gain_of_bader_electrons_with_the_hole": 0.72, "correction_for_the_hole's_images_already_included_eV": 0.0}}, {"line": "Br 3d5/2", "atom": "Br3", "which_is": "Br in SiBr4, bonded to Si", "atoms_like_it_with_itself": 2, "bond_lengths_ang": {"Si": [2.2]}, "height_over_the_clean_face's_outermost_heavy_atom_ang": 5.8, "doubt": "The hole draws much of an electron from the slab, although it lies over 4 Å above the surface. That state may be weak in a spectrum, whose main line would then lie higher.", "binding_energy_eV": {"r²SCAN": 70.41, "RPBE": 70.29, "PBEsol": 70.24}, "shifts": [{"from": "free SiBr4's Br bonded to Si", "eV": {"r²SCAN": -1.38, "RPBE": -1.57, "PBEsol": -1.48}, "initial-state_part_in_r²SCAN_eV": 0.83, "final-state_part_in_r²SCAN_eV": -2.21}], "in_r²SCAN": {"bader_charge_without_and_with_the_hole_e": [-0.64, -0.06], "species'_gain_of_bader_electrons_with_the_hole": 0.9, "correction_for_the_hole's_images_already_included_eV": -0.08}}, {"line": "Ru 3d5/2", "atom": "Ru4", "which_is": "surface Ru bonded to 6 Al and 4 Ru, and to Br of the species", "atoms_like_it_with_itself": 2, "bond_lengths_ang": {"Al": [2.58, 2.58, 2.59, 2.59, 2.61, 2.63], "Ru": [2.95, 3.03, 3.04, 3.07], "species Br": [2.65]}, "height_over_the_clean_face's_outermost_heavy_atom_ang": 0.1, "binding_energy_eV": {"r²SCAN": 278.68, "RPBE": 278.72, "PBEsol": 278.71}, "shifts": [{"from": "the substrate's own line", "eV": {"r²SCAN": 0.02, "RPBE": 0.01, "PBEsol": 0.03}, "initial-state_part_in_r²SCAN_eV": 0.12, "final-state_part_in_r²SCAN_eV": -0.1}], "in_r²SCAN": {"bader_charge_without_and_with_the_hole_e": [-1.68, -1.51], "correction_for_the_hole's_images_already_included_eV": 0.0}}], "agreement_of_the_functionals": {"shifts_whose_sign_they_agree_on": 3, "shifts_whose_sign_they_disagree_on": 0, "other_shifts_within_0.1_eV_of_zero_in_one_or_more": 1, "their_mean_span": "0.12 eV, or 9% of the shifts' mean size"}, "clean_face's_top_atoms'_binding_energies_in_r²SCAN_eV": ["Ru bonded to 6 Al and 4 Ru, 0.0 Å deep: 278.53", "Ru bonded to 8 Al and 6 Ru, 2.1 Å deep: 278.81"], "structure": {"about": "In Å, with z along the outward normal. The atoms with lines are numbered, and the rest of the species and the slab's nearest atoms follow.", "cell_ang": [[11.907, 0.0, 0.0], [-5.954, 8.42, 0.0], [0.0, 0.0, 23.0]], "atoms": ["Si1 0.00 0.00 0.00", "Br2 1.81 -0.90 -0.97", "Br3 0.00 -0.48 2.14", "Ru4 1.53 -0.85 -3.60", "Br -1.82 -0.89 -0.97", "Br 0.01 2.17 -0.33", "Al 2.98 -2.98 -3.72", "Al 2.99 1.27 -3.73", "Al 0.00 1.23 -3.76", "Al -0.01 -2.93 -3.73", "Al 2.97 -0.85 -5.79", "Al -0.01 -0.85 -5.74", "Ru -1.54 -0.85 -3.60", "Ru 4.48 -0.85 -3.72", "Ru 1.49 -2.95 -5.80", "Ru 1.49 1.24 -5.80"]}, "run_times": ["the ground state of a slab in VASP, in PBEsol and then RPBE and then r²SCAN (69 atoms): 1,158 s on 16 vCPUs (AMD EPYC).", "a core hole of a slab in VASP, in PBEsol and then RPBE and then r²SCAN, 4 runs (69 atoms): 910 to 1,703 s each on 16 vCPUs (AMD EPYC, Intel Xeon)."]}